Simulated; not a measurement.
{"subject": "Diffusion of one Sb adatom on monolayer 1T-HfSe₂", "series": ["Adatoms on monolayer 1T-HfSe₂, in which the adatom changes", "Sb adatoms on free-standing monolayers, in which the monolayer changes"], "substrate": "The cell has Hf₁₆Se₃₂ and one adatom, in 15.02 × 15.02 Å at 60°, and is 18.6 Å high. The sheet is free-standing, with no atom held, and its unstrained r²SCAN+rVV10 lattice constant is 3.755 Å. The clean slab was relaxed in each semilocal method, also from one random shake, which found nothing lower by over 0.02 eV.", "method": {"r²SCAN+rVV10": "Plane-wave PAW in the DFT code, with a cutoff of 450 eV (the middle of a smooth one), 2 × 2 k-points centred on Γ, Gaussian smearing of 0.01 eV extrapolated to zero, and a dipole correction. Spin is collinear, with a free moment. Each site and saddle is converged to 0.03 eV/Å on DFT's own forces, and each saddle's DFT curvature along its path is negative or nearly zero, unless a doubt says otherwise. Forces had an SCF tolerance of 1e-6 eV an atom, which is looser than the default. Each energy had the default, and the program's search for lower electronic states.", "rev-vdW-DF2": "Converged in the same way at its own lattice constant (-0.1%), with a cutoff of 420 eV. r²SCAN+rVV10's points didn't give its barriers, so it had a search of its own, from those paths.", "PBEsol": "Converged in the same way at its own lattice constant (-1.2%), with a cutoff of 420 eV. r²SCAN+rVV10's points didn't give its barriers, so it had a search of its own, from those paths.", "HSE06+D3(BJ)": "Single points on r²SCAN+rVV10's structures, at 420 eV, with the search for lower electronic states. D3 has its published weights, under which its coefficients can jump along a path, so the barriers are HSE06's without it. Only each route's highest saddle was repeated.", "search": "The learned potential PET-MAD-S v1.6.0 and then PET-OMat-S v1.0.0, corrected to this case's 24 r²SCAN+rVV10 points, proposed the structures. From 8 unlike places it found 3 sites and traced 5 paths between sites. Exchange with the surface's atoms isn't covered. Every energy here is DFT's, but which sites a saddle joins, and the stability of each point in other directions, rest on that corrected potential.", "left_out": "The energies have no zero-point or thermal part, and no spin–orbit coupling. The cell is neutral, and the surface has no defects but those named."}, "known_errors": ["Against 87 measured barriers on flat faces, mostly of metals, r²SCAN+rVV10's median error is 26% (0.08 eV), more often too high than too low, which misses our mark of 20%. Between cases that share an adatom or a substrate and differ by over 0.1 eV, it has the right order in 169 of 186 pairs, with a mean error of 47% of the mean difference. The measurements have errors too, and those of different laboratories sometimes differ severalfold. Only 9 of them aren't on metals (Ge(001), Si(001), TiO2(110), graphene), and there the median error is 31% (0.09 eV), or 26% in PBEsol.", "Against 26 measured adsorption energies of metal atoms, nearly all on metals, r²SCAN+rVV10's median error is 26% (0.53 eV; always guessing the measured median gives 15%), and it binds too strongly in 21. That misses our mark of 10%.", "A harder search from other starts, begun on another potential, was made for 10 random cases of this sort. It changed 1 of 8 barriers by over 0.03 eV (+0.03 eV), and 1 more had a value in only one of the searches. Rearranged structures are only met by chance, and it met one over 0.1 eV below the usual search's lowest in none of those cases. In one its lowest site was 0.4 eV (15%) higher.", "In 5 random cases on sheets, a wider cell changed barriers by a mean of 0.01 eV (2% of their mean size) and at most 0.02 eV, and adsorption energies by a mean of 0.03 eV (1% of their mean size) and at most 0.08 eV. In 1 case the larger cell gave no barrier."], "meanings": "An adsorption energy is from the clean slab and the free atom, and is negative where the atom binds. A barrier for hopping is the highest saddle on the lowest route that was found from the adatom's lowest site to a copy of it, less that site's energy. A structure counts as rearranged, and not as a site, if an atom of the slab has left its place, or if the adatom lies over 2 Å below where it would touch the slab from above (by covalent radii).", "doubts": ["Some of these results are doubtful; see the notes after them."], "energies_eV": {"barrier for hopping, in the easiest direction": {"r²SCAN+rVV10": 0.233, "rev-vdW-DF2": 0.272, "PBEsol": 0.409, "HSE06": 0.313}, "adsorption energy": {"r²SCAN+rVV10": -0.461, "rev-vdW-DF2": -0.834, "PBEsol": -1.172, "HSE06+D3(BJ)": -0.747}}, "agreement_between_methods": ["The barrier for hopping spans 0.176 eV among these 4 methods, or 57% of their mean size.", "The adsorption energy spans 0.711 eV among these 4 methods, or 88% of their mean size.", "They agree on the sign of each energy that more than one of them gives."], "rates_per_second": {"about": "At 25, 100, 250 and 400 °C, for crossing one copy of that saddle from the site that its barrier counts from, by transition-state theory with no tunnelling or recrossing. The prefactors haven't been checked against measurements, and an error of 0.1 eV in a barrier changes a rate 49-fold at 25 °C and 5.6-fold at 400 °C.", "hopping, in the easiest direction": {"prefactor": "6.2e12, 7.8e12, 1.1e13, 1.4e13 (assumed to be kT/h, so these rates may be tenfold off or more)", "r²SCAN+rVV10": "7.2e8, 5.5e9, 6.2e10, 2.5e11", "rev-vdW-DF2": "1.6e8, 1.6e9, 2.6e10, 1.3e11", "PBEsol": "7.6e5, 2.3e7, 1.3e9, 1.2e10", "HSE06": "3.2e7, 4.6e8, 1.1e10, 6.4e10", "fastest_over_slowest": "9.4e2, 2.4e2, 50, 21"}}, "routes_in_r²SCAN+rVV10": {"barrier for hopping, in the easiest direction": "Routes of this height span the whole plane. On the corrected potential one of them has 4 moves, of 1.6, 1.6, 0.7 and 0.7 Å, and advances by (1.9, -3.2) Å."}, "sites_and_saddles_in_r²SCAN+rVV10": {"lowest site": {"place": "0.4 Å from a bond's middle", "nearest_neighbours_A": "1 Se at 2.55, 1 Hf at 2.98", "height_over_the_clean_slab's_outermost_atom_A": 1.83, "most_displaced_atom_of_the_slab": "Hf, by 0.47 Å", "adatom's_Bader_charge_e": 0.26, "adatom's_Hirshfeld_moment_muB": 0.76, "cell's_moment_muB": 1.0, "highest_filled_and_lowest_empty_level_at_the_sampled_k_points_from_the_vacuum_eV": {"r²SCAN+rVV10": [-5.35, -4.75], "HSE06+D3(BJ)": [-5.49, -4.59]}, "atoms_around_the_adatom_A": "Sb 0.00 0.00 0.00; Se 1.62 0.93 -1.74; Hf -0.54 -0.32 -2.92; Se -2.64 0.87 -1.72; Se -0.56 -2.73 -1.72; Se -0.55 4.04 -1.82; Se 3.22 -2.50 -1.82"}, "saddle of the hop": {"energy_over_the_lowest_site_eV": 0.233, "place": "0.2 Å from a bond's middle", "nearest_neighbours_A": "1 Se at 2.55, 2 Se at 3.47, 1 Hf at 3.63", "height_over_the_clean_slab's_outermost_atom_A": 2.1, "most_displaced_atom_of_the_slab": "Hf, by 0.15 Å", "adatom's_Bader_charge_e": 0.41, "adatom's_Hirshfeld_moment_muB": 1.37, "cell's_moment_muB": 1.5, "adatom's_rough_share_of_the_motion_along_the_path": 0.37, "atoms_around_the_adatom_A": "Sb 0.00 0.00 0.00; Se 1.25 0.72 -2.11; Se -0.76 -2.68 -2.06; Se -2.70 0.69 -2.06; Hf -0.79 -0.45 -3.52; Se 3.00 -2.61 -2.10; Se -0.76 3.91 -2.10"}}, "in_the_other_searches": {"rev-vdW-DF2": {"lowest site": {"place": "0.6 Å from the site above Hf", "nearest_neighbours_A": "2 Se at 2.65, 1 Hf at 2.97", "size_of_the_adatom's_moment_muB": 0.21}, "saddle of the easiest hop": {"place": "0.3 Å from a bond's middle", "nearest_neighbours_A": "1 Se at 2.59", "size_of_the_adatom's_moment_muB": 1.27}}, "PBEsol": {"lowest site": {"place": "the site above Hf", "nearest_neighbours_A": "3 Se at 2.69, 1 Hf at 2.82", "size_of_the_adatom's_moment_muB": 0.0}, "saddle of the easiest hop": {"place": "0.6 Å from the site above a chalcogen of the lower plane", "nearest_neighbours_A": "1 Se at 2.62, 1 Se at 2.63, 1 Hf at 2.89", "size_of_the_adatom's_moment_muB": 0.08}}}, "clean_surface": {"band_edges_on_a_Γ_centred_3x3_mesh_from_the_vacuum_eV": {"r²SCAN+rVV10": [-5.9, -4.94], "HSE06+D3(BJ)": [-6.1, -4.78]}, "the_same_at_the_k_points_of_the_adatom's_runs,_which_can_miss_the_edges": {"r²SCAN+rVV10": [-5.9, -4.95], "HSE06+D3(BJ)": [-6.1, -4.78]}}, "free_atom": {"moment_muB": {"r²SCAN+rVV10": 3.0, "rev-vdW-DF2": 3.0, "PBEsol": 3.0, "HSE06+D3(BJ)": 3.0}}, "notes_on_the_results": {"doubts": ["In r²SCAN+rVV10 the saddle of the hop has partly filled or nearly touching levels, so the energy and moment there may depend on the cell and the k-mesh, and no polaron was sought.", "For the saddle of the hop, the program warned in HSE06+D3(BJ) of small band overlap.", "For the saddle of the hop, the program warned in HSE06+D3(BJ) that the state's uneven filling of the k-points may be an artefact of exact exchange.", "In HSE06+D3(BJ) the saddle of the hop has partly filled or nearly touching levels, so the energy and moment there may depend on the cell and the k-mesh, and no polaron was sought."]}, "run_times": ["r²SCAN+rVV10 scan of a sheet's lattice constant in the DFT code (3 atoms): 20 s on 8 vCPUs (AMD EPYC).", "r²SCAN+rVV10 relaxation of a clean slab (48 atoms): 264 s on 16 vCPUs (AMD EPYC).", "search for sites and paths on the learned potential PET-MAD-S v1.6.0 (49 atoms): 64 s on 8 vCPUs (AMD EPYC).", "r²SCAN+rVV10 single points that steer the search in the DFT code, 7 runs (49 atoms): 13 to 27 s each on one H100.", "search for sites and paths on the learned potential PET-OMat-S v1.0.0, corrected to the DFT points so far, 11 runs (49 atoms): 58 to 160 s each on 8 vCPUs (AMD EPYC, Intel Xeon).", "r²SCAN+rVV10 points that settle a minimum, and its search for lower states, in the DFT code, 3 runs (49 atoms): 40 to 71 s each on one H100.", "r²SCAN+rVV10 points that settle a saddle, and its search for lower states, in the DFT code (49 atoms): 37 s on one H100.", "r²SCAN+rVV10 single point of a clean slab, with the search for lower states, in the DFT code (48 atoms): 236 s on 16 vCPUs (AMD EPYC).", "r²SCAN+rVV10 states of a free atom in the DFT code (1 atoms): 40 s on 8 vCPUs (AMD EPYC).", "r²SCAN+rVV10 single point of a clean slab, for its band edges, in the DFT code (48 atoms): 9 s on one H200.", "rev-vdW-DF2 scan of a sheet's lattice constant in the DFT code (3 atoms): 25 s on 8 vCPUs (AMD EPYC).", "rev-vdW-DF2 relaxation of a clean slab, 2 runs (48 atoms): 17 to 152 s each on 16 vCPUs (AMD EPYC).", "rev-vdW-DF2 single point of a clean slab, with the search for lower states, in the DFT code (48 atoms): 123 s on 16 vCPUs (AMD EPYC).", "rev-vdW-DF2 states of a free atom in the DFT code (1 atoms): 35 s on 8 vCPUs (Intel Xeon).", "rev-vdW-DF2 points that settle a minimum, and its search for lower states, in the DFT code, 4 runs (49 atoms): 29 to 44 s each on one H100.", "rev-vdW-DF2 points that settle a saddle, and its search for lower states, in the DFT code, 3 runs (49 atoms): 40 to 47 s each on one H100.", "rev-vdW-DF2 single points that steer the search in the DFT code, 2 runs (49 atoms): 16 to 25 s each on one H100.", "PBEsol scan of a sheet's lattice constant in the DFT code (3 atoms): 18 s on 8 vCPUs (AMD EPYC).", "PBEsol relaxation of a clean slab, 2 runs (48 atoms): 10 to 121 s each on 16 vCPUs (AMD EPYC).", "PBEsol single point of a clean slab, with the search for lower states, in the DFT code (48 atoms): 105 s on 16 vCPUs (AMD EPYC).", "PBEsol states of a free atom in the DFT code (1 atoms): 12 s on 8 vCPUs (AMD EPYC).", "PBEsol points that settle a minimum, and its search for lower states, in the DFT code, 2 runs (49 atoms): 36 to 38 s each on one H100.", "PBEsol points that settle a saddle, and its search for lower states, in the DFT code, 2 runs (49 atoms): 37 to 65 s each on one H100.", "PBEsol single points that steer the search in the DFT code, 2 runs (49 atoms): 16 to 22 s each on one H100.", "HSE06+D3(BJ) single point of a clean slab, with the search for lower states, in the DFT code (48 atoms): 45 s on one H200.", "HSE06+D3(BJ) states of a free atom in the DFT code (1 atoms): 36 s on 8 vCPUs (Intel Xeon).", "HSE06+D3(BJ) single point of a clean slab, for its band edges, in the DFT code (48 atoms): 15 s on one H200.", "HSE06+D3(BJ) single points, with the search for lower states, in the DFT code (49 atoms): 77 s on one H100."]}